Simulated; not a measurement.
{"formula": "WB", "space_group": "I4_1/amd", "property": "relaxed structure and ground state", "method": {"name": "r²SCAN", "program": "dft", "spin_orbit_shift_from": {"band gap": "r²SCAN+SOC", "formation energy": "r²SCAN+SOC"}, "in_general": "The crystal is relaxed with density functional theory in a plane-wave PAW code, using r²SCAN, a meta-GGA functional, with spin. DFT starts from a learned potential's guess (PET-MAD or PET-OMat) where that lies near the starting structure, and from the starting structure too where the guess goes far. A few collinear magnetic orders are tried wherever a moment survives, and the relaxation keeps the starting symmetry unless such an order lowers it. All this is at 0 K, for perfectly ordered crystals, without zero-point energy, spin–orbit coupling, a Hubbard U or long-range dispersion forces."}, "values": {"volume_Å3_per_atom": 10.34, "density_g_per_cm3": 15.63, "formation_energy_eV_per_atom": -0.379, "cohesive_energy_eV_per_atom": 7.46, "band_gap_eV": 0.0, "formation_energy_with_spin_orbit_eV_per_atom": -0.356, "band_gap_with_spin_orbit_eV": 0.0, "magnetic_order": "none"}, "structure": {"origin_choice": 2, "cell": {"a": 3.129, "c": 16.891}, "sites": [["W", "8e", 0, 0.25, 0.0719], ["B", "8e", 0, 0.25, 0.2188]], "relaxed_in": "r²SCAN", "starting_structure": "a measured one from the Crystallography Open Database", "before_relaxation": {"space_group": "I4_1/amd", "origin_choice": 2, "cell": {"a": 3.115, "c": 16.93}, "sites": [["W", "8e", 0, 0.25, 0.072], ["B", "8e", 0, 0.25, 0.227]]}}, "measured": ["Measured at an unlisted temperature: a = 3.115 Å and c = 16.930 Å (Wyckoff, Crystal Structures, volume 1, 1963; COD 9008954). The relaxed volume is 0.7% larger. In the measured cell, the relaxed fractional coordinates put every atom within 0.14 Å of its measured place. One B atom's 2 nearest B in the measured crystal lie at a mean of 1.74 Å, and in the relaxed one the same atoms lie at a mean of 1.89 Å. Either the calculation or the measurement may be at fault, since published coordinates are often much less sure than the cell."], "notes_on_the_results": {"notes": ["Relaxed WB: space group I4_1/amd, 8 atoms in the primitive cell, 10.34 Å³ per atom, 15.63 g/cm³", "Neighbours: W has 7 B (4 at 2.32, 2 at 2.34 and 1 at 2.48 Å) and 10 W (4 at 2.85, 2 at 2.89 and 4 at 3.13 Å). B has 2 B at 1.89 Å (112° apart) and 7 W (4 at 2.32, 2 at 2.34 and 1 at 2.48 Å).", "Formation energy: −0.379 eV per atom, from bcc W (space group Im-3m) and α-rhombohedral B (space group R-3m).", "Magnetism: no moments. No lower state came from starting with parallel spins.", "Band gap (r²SCAN): none, so it is a metal. The density of states at the Fermi level, averaged over about 0.1 eV, is 0.28 per eV per atom.", "In r²SCAN it is a metal with spin–orbit coupling and without it. The coupling raises the density of states at the Fermi level by 0.01 per eV per atom, to 0.29.", "In r²SCAN the coupling raises the formation energy by 0.023 eV per atom, to −0.356."]}, "run_times": {"this_calculation": ["r²SCAN single point, 5 runs (8 atoms): from 6 s (100 k-points, spin-polarised) to 9 s (1,024 k-points) on 4 vCPUs (AMD EPYC), summing to 36 s.", "r²SCAN relaxation (8 atoms, 576 k-points, 6 steps): 10 s on 4 vCPUs (AMD EPYC).", "r²SCAN single point with band energies (8 atoms, 675 k-points, bands at 255 k-points): 11 s on 4 vCPUs (AMD EPYC).", "r²SCAN single point with density of states (8 atoms, 243 k-points, 1,944-point k-mesh for the density of states): 8 s on 4 vCPUs (AMD EPYC).", "r²SCAN+SOC single point with density of states (8 atoms, 243 k-points, 1,944-point k-mesh for the density of states): 10 s on 16 vCPUs (AMD EPYC).", "Together these used 7.0 vCPU-minutes."]}}